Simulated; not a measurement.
{"formula": "C12H18O2S", "space_group": "C2", "property": "Bader charges", "method": {"name": "r²SCAN+rVV10, with Bader's analysis of the density", "program": "our DFT code", "known_error": "In our tests on over 100 crystals, our DFT code's and VASP's mean charges of an element differed by 0.01 e in the median, and by about 0.3 e at most, in perchlorates, where our DFT code's match a calculation with all the electrons."}, "notes": ["Sites are numbered by element in the order of the structure's list, and are given only where an element's atoms differ by 0.05 e or more.", "A Bader charge is not an oxidation state: in a salt it's usually smaller, and in an alloy it also counts how the atoms share the space.", "Our own script averages the atoms' charges, and gives any maximum of the density on a bond between two like atoms of a non-metal or metalloid to those atoms.", "The remaining notes are on the crystal's structure and ground state.", "In a crystal of molecules, the gap in r²SCAN+rVV10 was typically 35 to 45% narrower than by G₀W₀ in our tests."], "structure": {"cell": {"a": 22.998, "b": 5.913, "c": 9.489, "beta": 114.83}, "sites": [["C", "4c", 0.0082, 0, 0.2771], ["C", "4c", 0.0265, 0.5947, 0.2376], ["C", "4c", 0.0583, 0.8131, 0.3193], ["C", "4c", 0.1068, 0.3847, 0.628], ["C", "4c", 0.1139, 0.8788, 0.2777], ["C", "4c", 0.1377, 0.4745, 0.7905], ["C", "4c", 0.1377, 0.3453, 0.914], ["C", "4c", 0.1663, 0.6881, 0.822], ["C", "4c", 0.1649, 0.4251, 0.0653], ["C", "4c", 0.169, 0.7112, 0.3504], ["C", "4c", 0.1934, 0.7714, 0.973], ["C", "4c", 0.1921, 0.6403, 0.0934], ["H", "4c", -0.01, 0.541, 0.2754], ["H", "4c", 0.0088, 0.0457, 0.8457], ["H", "4c", 0.002, 0.6231, 0.1123], ["H", "4c", 0.033, 0.9412, 0.7039], ["H", "4c", 0.027, 0.1522, 0.3454], ["H", "4c", 0.0574, 0.4457, 0.5687], ["H", "4c", 0.0599, 0.4546, 0.2575], ["H", "4c", 0.0785, 0.7878, 0.4457], ["H", "4c", 0.1054, 0.2004, 0.6267], ["H", "4c", 0.0958, 0.8741, 0.1504], ["H", "4c", 0.1162, 0.1784, 0.8906], ["H", "4c", 0.1321, 0.4394, 0.5593], ["H", "4c", 0.1539, 0.5348, 0.3281], ["H", "4c", 0.1647, 0.1025, 0.4335], ["H", "4c", 0.169, 0.7894, 0.7295], ["H", "4c", 0.1654, 0.3195, 0.1595], ["H", "4c", 0.1934, 0.7394, 0.4758], ["H", "4c", 0.2165, 0.9358, -0.0023], ["O", "4c", 0.1358, 0.1034, 0.3222], ["O", "4c", 0.2194, 0.0648, 0.6241], ["S", "4c", 0.2324, 0.7456, 0.2865]], "relaxed_in": "r²SCAN+rVV10", "starting_structure": "a measured one from the Crystallography Open Database"}, "values": {"mean_charges_e": {"C": 0.0, "H": 0.07, "O": -1.27, "S": 1.28}, "charges_of_unlike_sites_e": {"C1": -0.01, "C2": -0.03, "C3": 0.06, "C4": -0.01, "C5": 0.56, "C6": -0.02, "C7": -0.03, "C8": -0.04, "C9": -0.04, "C10": -0.17, "C11": -0.04, "C12": -0.22, "H1": 0.0, "H2": 0.0, "H3": 0.0, "H4": 0.0, "H5": 0.02, "H6": 0.01, "H7": 0.03, "H8": -0.02, "H9": 0.04, "H10": 0.01, "H11": 0.05, "H12": 0.03, "H13": 0.08, "H14": 0.62, "H15": 0.08, "H16": 0.12, "H17": 0.09, "H18": 0.08, "O1": -1.19, "O2": -1.34}, "mean_basin_volumes_Å3": {"C": 9.8, "H": 6.5, "O": 17.1, "S": 17.4}}, "ground_state": {"method": "r²SCAN+rVV10", "program": "our DFT code", "energy_above_hull_meV_per_atom": 137, "magnetic_order": "none"}, "notes_on_the_results": {"notes": ["The basins leave out 2% of the cell, where the density is under 0.001 electrons per bohr³.", "The remaining notes are on the crystal's structure and ground state.", "Its volume ends 6% smaller than in the measured structure from which it began. The calculation leaves out thermal and zero-point expansion."]}, "run_times": {"this_property": ["Our DFT code, r²SCAN+rVV10 single point with Bader charges (66 atoms, 64 k-points): 20 s on 16 vCPUs (AMD EPYC)."]}}